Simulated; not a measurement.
{"formula": "ZrW4Mo5", "space_group": "P4/mmm", "property": "optical response and colour of a metal", "method": {"name": "r²SCAN", "program": "dft", "known_error": "In our tests on 21 metals, its reflectance near 633 nm missed the measured one by 4 percentage points in the median, but by 19 to 28 in copper, TiN and AuAl₂, and in an earlier test by 38 in VN."}, "notes": ["The spectrum is that of independent particles, without local fields or spin–orbit coupling. The free electrons' damping isn't calculated, but taken as 0.1 eV. The transitions between bands are smeared by 0.1 eV, and their lifetimes, which would smooth peaks and dips, are left out.", "A reflectance is a flat surface's at normal incidence, and the colour is that of its mirror reflection in daylight. They and ε are means over polarisations. The film is free-standing and has that mean ε, and the sunlight is AM1.5G. The sphere is far smaller than the wavelength, and a value for a range is a mean over photon energy. The dip is the lowest clear local minimum from 390 to 750 nm, and its place is only rough.", "The lowest plasmon is taken as the first energy at which ε₁ rises through zero with an ε₂ under 2, or under 5 if that zero is sharp. The strongest peak of energy loss can lie far higher. Over 8 eV ε₁ often grazes zero, so the plasmon can be many eV wide, and another zero could have counted. Its energy hasn't been tested against measurement."], "structure": {"cell": {"a": 3.176, "c": 16.137}, "sites": [["Zr", "1a", 0, 0, 0], ["W", "2g", 0, 0, 0.2053], ["W", "2g", 0, 0, 0.4019], ["Mo", "1d", 0.5, 0.5, 0.5], ["Mo", "2h", 0.5, 0.5, 0.112], ["Mo", "2h", 0.5, 0.5, 0.3056]], "relaxed_in": "r²SCAN", "starting_structure": "a calculated one from the Alexandria database"}, "values": {"unscreened_plasma_energy_of_free_electrons_eV": 5.36, "least_unscreened_plasma_energy_over_polarisations_eV": 4.33, "polarisation_of_plasmon_and_onset": "across c", "lowest_plasmon_eV": 15.21, "interband_onset_eV": null, "reflectance_percent": {"450 nm": 54, "550 nm": 59, "633 nm": 64, "650 nm": 64}, "permittivity_at_633_nm": {"ε1": -6.1, "ε2": 30}, "dip_in_reflectance": {"wavelength_nm": 480, "reflectance_percent": 52}, "interband_ε2": {"0.5 eV": 125, "0.75 eV": 57, "1 eV": 41, "1.25 eV": 42, "1.5 eV": 38, "2 eV": 29, "3 eV": 23, "5 eV": 21}, "plasmonic_quality_−ε1/ε2_at_633_nm": 0.2, "colour_CIELAB": {"L*": 81, "a*": 3, "b*": 5, "C*": 6}, "sunlight_absorbed_by_an_opaque_piece_percent": 35, "daylight_through_a_10_nm_film_percent": 18, "width_of_hyperbolic_range_eV": 0.0, "absorption_of_a_small_sphere_in_water_um2_per_um3": {"400 to 700 nm": 11, "700 to 1350 nm": 3.5}, "mean_interband_ε2_from_800_to_2500_nm": 52}, "ground_state": {"method": "r²SCAN", "program": "dft", "energy_above_hull_meV_per_atom": 31, "magnetic_order": "none"}, "notes_on_the_results": {"notes": ["The free electrons' plasma energy is 5.36 eV (5.8 across c and 4.3 along c). The plasmon is given for light polarised across c, where the crystal conducts best. That polarisation's ε₁ first rises through zero at 2.44 eV, but with an ε₂ of 21 that is too damped to count as a plasmon. The lowest zero that is sharp, or has little loss, is the plasmon at 15.21 eV.", "For light polarised across c, the ε₂ of the transitions between bands is already over 1 at 0.3 eV, the lowest energy that is looked at, so no onset is given. A clear window, in which it stays under 1 just above the plasmon, is looked for only where the plasmon lies under 5 eV.", "The absorption of a small sphere of it in water has no strong, clear peak between 0.5 and 5 eV, but rises to 26 μm² per μm³ by 5 eV. The sphere's plasmon needs ε₁ near −3.5 and a small ε₂.", "From 4.28 eV to 4.37 eV, ε₁ is negative for one polarisation and positive for another. But to count as hyperbolic it has to be larger in size than ε₂ in both, and no such range is 0.05 eV wide. Within that stretch it comes nearest at 4.32 eV, where ε is 0.40 + 22i across c and −0.51 + 23i along c."]}, "run_times": {"this_property": ["r²SCAN single point with independent-particle optics (10 atoms, 392 k-points, 169 bands, k·p interpolation between the k-points): 2.7 min on 4 vCPUs (AMD EPYC)."]}}